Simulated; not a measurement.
{"formula": "Sc5MgAl4", "space_group": "P4/mmm", "property": "optical response and colour of a metal", "method": {"name": "r²SCAN", "program": "dft", "known_error": "In our tests on 21 metals, its reflectance near 633 nm missed the measured one by 4 percentage points in the median, but by 19 to 28 in copper, TiN and AuAl₂, and in an earlier test by 38 in VN."}, "notes": ["The spectrum is that of independent particles, without local fields or spin–orbit coupling. The free electrons' damping isn't calculated, but taken as 0.1 eV. The transitions between bands are smeared by 0.1 eV, and their lifetimes, which would smooth peaks and dips, are left out.", "A reflectance is a flat surface's at normal incidence, and the colour is that of its mirror reflection in daylight. They and ε are means over polarisations. The film is free-standing and has that mean ε, and the sunlight is AM1.5G. The sphere is far smaller than the wavelength, and a value for a range is a mean over photon energy.", "The lowest plasmon is taken as the first energy at which ε₁ rises through zero with an ε₂ under 2, or under 5 if that zero is sharp. The strongest peak of energy loss can lie far higher. Over 8 eV ε₁ often grazes zero, so the plasmon can be many eV wide, and another zero could have counted. Its energy hasn't been tested against measurement."], "structure": {"cell": {"a": 3.41, "c": 17.123}, "sites": [["Sc", "1a", 0, 0, 0], ["Sc", "2g", 0, 0, 0.1935], ["Sc", "2g", 0, 0, 0.3893], ["Mg", "1d", 0.5, 0.5, 0.5], ["Al", "2h", 0.5, 0.5, 0.0966], ["Al", "2h", 0.5, 0.5, 0.2925]], "relaxed_in": "r²SCAN", "starting_structure": "a calculated one from the Materials Project"}, "values": {"unscreened_plasma_energy_of_free_electrons_eV": 3.02, "least_unscreened_plasma_energy_over_polarisations_eV": 2.39, "polarisation_of_plasmon_and_onset": "across c", "lowest_plasmon_eV": 14.01, "interband_onset_eV": null, "reflectance_percent": {"450 nm": 55, "550 nm": 61, "633 nm": 61, "650 nm": 61}, "permittivity_at_633_nm": {"ε1": -2.7, "ε2": 28}, "interband_ε2": {"0.5 eV": 21, "0.75 eV": 20, "1 eV": 21, "1.25 eV": 29, "1.5 eV": 35, "2 eV": 27, "3 eV": 12, "5 eV": 6.2}, "plasmonic_quality_−ε1/ε2_at_633_nm": 0.1, "colour_CIELAB": {"L*": 82, "a*": -2, "b*": 5, "C*": 6}, "sunlight_absorbed_by_an_opaque_piece_percent": 43, "daylight_through_a_10_nm_film_percent": 19, "width_of_hyperbolic_range_eV": 0.0, "absorption_of_a_small_sphere_in_water_um2_per_um3": {"400 to 700 nm": 16, "700 to 1350 nm": 3.6}, "mean_interband_ε2_from_800_to_2500_nm": 25}, "ground_state": {"method": "r²SCAN", "program": "dft", "energy_above_hull_meV_per_atom": 20, "magnetic_order": "none"}, "notes_on_the_results": {"notes": ["The free electrons' plasma energy is 3.02 eV (3.3 across c and 2.4 along c). The plasmon is given for light polarised across c, where the crystal conducts best. That polarisation's ε₁ first rises through zero at 0.59 eV, but with an ε₂ of 22 that is too damped to count as a plasmon. The lowest zero that is sharp, or has little loss, is the plasmon at 14.01 eV.", "Up to 8 eV, the mean ε₂ of the transitions between bands has local peaks of 35 at 1.5 eV and 11 at 6.0 eV. For light polarised across c, the ε₂ of the transitions between bands is already over 1 at 0.3 eV, the lowest energy that is looked at, so no onset is given. A clear window, in which it stays under 1 just above the plasmon, is looked for only where the plasmon lies under 5 eV.", "Between 0.5 and 5 eV, a small sphere of it in water absorbs with its most prominent peak at 4.52 eV, where its cross-section for each volume is 74 μm² per μm³ and ε is −1.7 + 5.6i for the polarisation that absorbs most. The sphere's plasmon needs ε₁ near −3.5 and a small ε₂.", "From 5.65 eV to 5.90 eV, ε₁ is negative for one polarisation and positive for another, and that is the widest of several such stretches. But to count as hyperbolic it has to be larger in size than ε₂ in both, and no such range is 0.05 eV wide. Within that stretch it comes nearest at 5.84 eV, where ε is 0.87 + 10i across c and −0.79 + 9.5i along c."]}, "run_times": {"this_property": ["r²SCAN single point with independent-particle optics (10 atoms, 324 k-points, 162-point k-mesh for the optics, 124 bands, k·p interpolation between the k-points): 90 s on 4 vCPUs (AMD EPYC)."]}}